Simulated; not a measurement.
{"formula": "URhGa", "space_group": "P-62m", "property": "plasma frequency and Fermi velocity", "method": {"name": "r²SCAN", "program": "The DFT code and BoltzTraP2 26.3.1", "known_error": "In our tests on 28 metals, its plasma frequencies missed the measured ones by 13% in the median and were mostly too high, most of all in the magnets Fe and FeSn, at 1.7 and 2.6 times the measured."}, "notes": ["BoltzTraP2 interpolated the bands from 283 irreducible k-points. The sums over the Fermi surface are at 300 K, without spin–orbit coupling. The plasma frequency is Drude's, unscreened. All electrons are taken to have one mean free path λ, which isn't calculated. Correlations that make electrons heavier are left out.", "In reality an actinide's 5f bands are much changed by spin–orbit coupling and by correlation, which are left out, so these figures are only a rough guide wherever those bands reach the Fermi level.", "These are the figures of the magnetic order that is given, and can change much with that order.", "The remaining notes are on the crystal's structure and ground state.", "A partly filled 5f shell has several states in r²SCAN, and a calculation can end in one that is up to 0.1 eV per atom above the lowest, with another gap and another ranking of the magnetic orders. In our tests, r²SCAN's volumes for metals with moments on uranium ran from 4% too small to 7% too large.", "DFT can miss strong correlation in the 5f bands of uranium, so the real states at the Fermi level may be quite different.", "r²SCAN can give a metal moments that are too large, or that the real one lacks, and can choose the wrong order."], "caution": "The crystal's structure or ground state is in some doubt; see the notes after the results.", "values": {"plasma_frequency_eV": 1.37, "rms_fermi_velocity_1e5_m_per_s": 1.3, "resistivity_times_mean_free_path_1e-16_ohm_m2": 38.4, "lowest_plasma_frequency_eV": 1.34, "highest_plasma_frequency_eV": 1.42, "resistivity_times_mean_free_path_along_best_axis_1e-16_ohm_m2": 35.7, "resistivity_times_mean_free_path_along_worst_axis_1e-16_ohm_m2": 40.0}, "structure": {"cell": {"a": 6.96, "c": 4.026}, "sites": [["U", "3f", 0.4205, 0, 0], ["Rh", "1a", 0, 0, 0], ["Rh", "2d", "1/3", "2/3", 0.5], ["Ga", "3g", 0.7624, 0, 0.5]], "relaxed_in": "r²SCAN", "starting_structure": "a calculated one from the Materials Project"}, "ground_state": {"method": "r²SCAN", "program": "dft", "energy_above_hull_meV_per_atom": 0, "magnetic_order": "antiferromagnetic"}, "notes_on_the_results": {"notes": ["The plasma frequency is 1.34 eV in the ab plane and 1.42 along c, with a root mean square of 1.37. On their own k-mesh, these sums have 0.80 states per eV and atom at the Fermi level.", "The resistivity times λ is 40.0 × 10⁻¹⁶ Ω m² in the ab plane and 35.7 along c, with a harmonic mean of 38.4.", "The remaining notes are on the crystal's structure and ground state.", "The ground state's moments on uranium are the spins alone, without the orbital moments that spin–orbit coupling brings. The real moments on uranium, and their order, may be quite different, and in many such metals they vanish.", "In its magnetic order, a distortion shifts atoms by up to 0.04 Å, which is averaged out in the structure that is given."]}, "run_times": {"this_property": ["r²SCAN single point with band energies, 5 runs (18 atoms, 384 k-points, spin-polarised): from 4.3 min (bands at 48 k-points) to 9.0 min (bands at 320 k-points) on 16 vCPUs (AMD EPYC), summing to 32 min.", "BoltzTraP2, band interpolation and Boltzmann transport, 3 runs (18 atoms, 24 bands): from 5 s (48 irreducible k-points) to 6 s (283 irreducible k-points) on 4 vCPUs (AMD EPYC), summing to 16 s.", "Together these used 8.6 vCPU-hours."]}}